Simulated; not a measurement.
{"formula": "C16H12N4O4Zn", "space_group": "C2/c", "property": "refractive index and optical absorption", "method": {"name": "r²SCAN+rVV10 by independent particles, moved to HSE06's gap, without excitons, local fields, phonons or spin–orbit coupling", "program": "dft", "known_error": "In our tests on 54 crystals with direct gaps over 1.2 eV, it missed the refractive index measured below the gap by 3% on average, while Abbe numbers were about a quarter too high, and absorption near the edge was often only half the measured."}, "notes": ["Local fields, which are strong in a molecule or a molecular ion, would lower the index most along its bonds, and can halve the birefringence, though they hardly changed a carbonate's.", "Coordinates of k are in the reciprocal axes of the conventional cell.", "The remaining notes are on the crystal's structure and ground state.", "The gap in r²SCAN+rVV10 is typically 20 to 30% too narrow, by our tests."], "caution": "The crystal's structure or ground state is in some doubt; see the notes after the results.", "values": {"refractive_index_at_long_wavelengths": 1.77, "electronic_permittivity": 3.13, "refractive_index_at_589_nm": 1.81, "refractive_index_at_589_nm_by_polarisation": {"at 15° from c": 1.63, "along b": 1.84, "at 19° from a": 1.95}, "birefringence_at_long_wavelengths": 0.285, "birefringence_at_589_nm": 0.32, "abbe_number": 23, "onset_of_direct_absorption_at_1_per_μm_eV": 4.09, "onset_above_band_gap_eV": 0.04, "onset_of_direct_absorption_at_10_per_μm_eV": 4.59, "direct_absorption_at_589_nm_per_μm": 0, "efficiency_of_an_ideal_solar_cell_0.5_μm_thick_by_direct_absorption_percent": 0.0}, "structure": {"cell": {"a": 13.107, "b": 19.012, "c": 7.08, "beta": 123.94}, "sites": [["Zn", "4e", 0, 0.1933, 0.25], ["C", "8f", 0.0109, 0.4266, 0.0145], ["C", "8f", 0.0702, 0.08, 0.5952], ["C", "8f", 0.1047, 0.4574, 0.6088], ["C", "8f", 0.1144, 0.4696, 0.1215], ["C", "8f", 0.1516, 0.2215, 0.1113], ["C", "8f", 0.1646, 0.0368, 0.7425], ["C", "8f", 0.2056, 0.2629, 0.0091], ["C", "8f", 0.2312, 0.1172, 0.6106], ["O", "8f", 0.0784, 0.256, 0.1458], ["O", "8f", 0.1773, 0.1585, 0.159], ["N", "8f", 0.1126, 0.1295, 0.5126], ["N", "8f", 0.2333, 0.4388, 0.2478], ["H", "8f", 0.0244, 0.0802, 0.9578], ["H", "8f", 0.0205, 0.3698, 0.0251], ["H", "8f", 0.1693, -0.0081, 0.8397], ["H", "8f", 0.1861, 0.4245, 0.6995], ["H", "8f", 0.1712, 0.3157, 0.9495], ["H", "8f", 0.2076, 0.3541, 0.4175]], "relaxed_in": "r²SCAN+rVV10", "starting_structure": "a measured one from the Crystallography Open Database"}, "ground_state": {"method": "r²SCAN+rVV10", "program": "dft", "energy_above_hull_meV_per_atom": 222, "magnetic_order": "none"}, "notes_on_the_results": {"notes": ["Every transition is moved up by 0.83 eV, which makes the least direct gap 4.09 eV, as in HSE06. The band gap in HSE06 is 4.04 eV, and without phonons nothing is absorbed between the two.", "The transition across r²SCAN+rVV10's least direct gap, at a point near k = (0.43, 0.33, 0.07), is weak: its Kane energy 2|p|²/m is 0.11 eV, as a mean over polarisations. The first transition at that point whose mean Kane energy is 1 eV or more lies 1.08 eV higher.", "Some polarisation reaches 1 per μm at 4.09 eV, and at 4.19 eV all of them do, a spread of 0.10 eV. The first polarisation lies along b and the last at 59° from c, 90° apart.", "Up to 11 eV, the mean ε₂, smoothed by 0.1 eV, has 5 peaks, of which the lowest in energy and the most prominent are 5.6 at 5.4 eV, 2.9 at 6.1 eV, 1.9 at 6.9 eV and 1.8 at 7.8 eV.", "The onsets share the error of HSE06's gap. In our tests on crystals other than halides to which it gave 4 to 6 eV, HSE06 missed 14 measured band gaps by 0.4 eV on average, nearly always too narrow, and 28 edges of absorption by as much, either way.", "The remaining notes are on the crystal's structure and ground state.", "Its volume ends 5% smaller than in the measured structure from which it began."]}, "run_times": {"this_property": ["HSE06 single point with band energies (74 atoms, 9 k-points, bands at 7 k-points): 35 s on 32 vCPUs (AMD EPYC).", "r²SCAN+rVV10 single point with independent-particle optics (74 atoms, 24 k-points, 12-point k-mesh for the optics, 310 bands, k·p interpolation between the k-points): 45 s on 16 vCPUs (AMD EPYC).", "r²SCAN+rVV10 single point with independent-particle optics (74 atoms, 24 k-points, 1 k-point for the optics, 103 empty bands): 38 s on 16 vCPUs (AMD EPYC).", "Together these used 41 vCPU-minutes."]}}